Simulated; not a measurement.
{"formula": "TmPt3", "space_group": "Pm-3m", "property": "relaxed structure and ground state", "method": {"name": "PBE+D3", "program": "our DFT code", "in_general": "The crystal is relaxed with density functional theory in our DFT code, a plane-wave PAW code, using PBE+D3, with spin. That is PBE, a GGA functional, with the D3(BJ) correction for dispersion forces. DFT starts from a learned potential's guess (PET-MAD or PET-OMat) where that lies near the starting structure, and from the starting structure too where the guess goes far. A few collinear magnetic orders are tried wherever a moment survives, and the relaxation keeps the starting symmetry unless such an order lowers it. All this is at 0 K, for perfectly ordered crystals, without zero-point energy, spin–orbit coupling or a Hubbard U.", "caveats": ["Holding 4f in the core can leave false steps in formation energy against La and Lu, which keep it in the valence. We haven't measured them in PBE+D3. A frozen 4f shell overstates the lanthanides' contraction. In our r²SCAN tests against measured cells, insulators' volumes were typically 2% too large with Pr or Nd and 1 to 2% too small with Dy to Tm, against 0.5% too large with Y, La or Lu.", "Our PAW files hold the 4f electrons of Tm in the core, as those of a trivalent ion, so its 4f moments and levels are left out unless a method treats that shell by name."]}, "notes": ["Tm is calculated as trivalent, with its 4f electrons held in the core, so their moment and levels are left out. Its PAW file is pslibrary's, regenerated by Quantum ESPRESSO 7.5's atomic code with an added f projector that was set by agreement with VASP.", "Holding 4f in the core can leave false steps in formation energy against La and Lu, which keep it in the valence. We haven't measured them in PBE+D3. A frozen 4f shell overstates the lanthanides' contraction. In our r²SCAN tests against measured cells, insulators' volumes were typically 2% too large with Pr or Nd and 1 to 2% too small with Dy to Tm, against 0.5% too large with Y, La or Lu."], "values": {"volume_Å3_per_atom": 16.49, "density_g_per_cm3": 18.98, "formation_energy_eV_per_atom": -1.083, "band_gap_eV": 0.0, "magnetic_order_without_4f_moments": "none"}, "structure": {"cell": {"a": 4.041}, "sites": [["Tm", "1a", 0, 0, 0], ["Pt", "3c", 0, 0.5, 0.5]], "relaxed_in": "PBE+D3", "starting_structure": "a measured one from the Crystallography Open Database", "before_relaxation": {"space_group": "Pm-3m", "cell": {"a": 4.04}, "sites": [["Tm", "1a", 0, 0, 0], ["Pt", "3c", 0, 0.5, 0.5]]}}, "measured": ["Measured at an unlisted temperature: a = 4.040 Å (Erdmann and Keller, Journal of Solid State Chemistry 7, 40, 1973; COD 1523571). The relaxed volume is 0.1% larger."], "notes_on_the_results": {"notes": ["Relaxed TmPt₃: space group Pm-3m, 4 atoms in the primitive cell, 16.49 Å³ per atom, 18.98 g/cm³", "Neighbours: Tm has 12 Pt at 2.86 Å [cuboctahedron]. Pt has 4 Tm at 2.86 Å and 8 Pt at 2.86 Å [cuboctahedron].", "Formation energy: −1.083 eV per atom, from hcp Tm (space group P6_3/mmc) and fcc Pt (space group Fm-3m).", "Magnetism: no moments. No lower state came from starting with parallel spins. Tm's 4f moment is left out, since its 4f electrons are held in the core.", "Band gap (PBE+D3): none, so it is a metal. The density of states at the Fermi level, averaged over about 0.1 eV, is 0.76 per eV per atom."]}, "run_times": {"this_calculation": ["Our DFT code, PBE+D3 single point, 4 runs (4 atoms): from 1 s (500 k-points, light settings) to 4 s (500 k-points, spin-polarised, light settings) on 4 vCPUs (AMD EPYC), summing to 9 s.", "Our DFT code, PBE+D3 relaxation, 2 runs (4 atoms): 4 s (9×9×9 k-mesh, 5 steps) and 14 s (3,456 k-points, 4 steps) on 4 vCPUs (AMD EPYC).", "Our DFT code, PBE+D3 single point with band energies (4 atoms, 686 k-points, bands at 140 k-points): 4 s on 4 vCPUs (AMD EPYC).", "s-dftd3, D3 dispersion energies at several volumes (4 atoms): 1 s on 4 vCPUs (AMD EPYC).", "Together these used 2.1 vCPU-minutes."]}}